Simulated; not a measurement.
{"film": "amorphous Ga–Zn oxide (Ga:Zn = 5:1)", "defect": "one added H", "method": "Plane-wave PAW DFT in VASP 6.6.1, with the potentials In_d, Ga_d_GW, Zn, O and H, at 450 eV, in a periodic amorphous cell of about 72 metal atoms, made self-consistent at the one k-point (¼, ¼, ¼). Each run begins with a rough one in PBEsol, which in a charged cell gives a BRMIX warning, as it starts from neutral atoms. Every run is a single point at a structure that r²SCAN relaxed in our DFT code, in a cell that a learned potential had quenched. A defect's structure is a minimum from a search about one site. It needn't be the lowest there, nor its charge the stable one. The cell has one defect for about 100 O, and a uniform background cancels any charge. Its O are matched to the perfect film's by the least movement, which also names any vacant site, and a distance from the defect is from the nearest of that site and its H. The O K edge is the absorption of X-rays by one O's 1s electron, in the dipole approximation, as the mean of three polarisations. The cell is made self-consistent, without spin, with a whole 1s electron or half of one taken from that O and from the cell, in the meta-GGA r²SCAN or LAK. With that density held, the empty levels are found at four special k-points. A line's energy is its level, plus the cost in total energy of the whole hole in the same functional, plus one constant for each method, which puts crystalline ZnO's highest peak at 537.6 eV, the median of seven published spectra, which span 1.1 eV. Lines are Gaussians, 1 eV wide at half height, and there are no vibrations or excitations of a second electron. Everything is for 528 to 548 eV. The edge is where the cross-section first reaches 0.25 Mb, the mean energy is weighted by it, and a peak is a maximum that stands out by 3% of the highest. An initial-state shift is the depth of r²SCAN's 1s level with no hole, less the mean in the perfect cell. For that, the levels of the half of the atoms that lie furthest from the defect are aligned with the perfect cell's. The O is the hydroxyl's, or at a vacancy the one within 4 Å whose level the vacancy changes most, up or down. It's compared with the O at the same site of the perfect film. A film's spectrum would be the mean over all its O. The initial-state shifts aren't corrected for the charged defect's periodic images or background. In, Ga and Zn count as bonded to O within 2.65, 2.35 and 2.5 Å, and to H within 2.45, 2.2 and 2.25, and H to O within 1.3.", "film's_making": "The film is modelled by 8 cubic, periodic and stoichiometric cells of 174 atoms, with no surface and no hydrogen of their own. A learned potential cooled each from a melt, at 10 K/ps from 1,900 to 700 K, at no pressure. r²SCAN relaxed the cells to zero pressure, though a cube keeps a shear stress of about 1 GPa, and aged them: it put a vacancy (neutral, and +2) or a proton at each O, or a hydride beside each metal atom, relaxed, undid that and relaxed again, and kept any form that was over 0.04 eV lower with no O–O or metal–metal bond. A wider search can still find lower ones. A sputtered or ALD film isn't made so, and its structure may differ.", "known_errors": "At three sites in r²SCAN with a whole hole, a 3×3×3 mesh in place of the four k-points changed the cross-section by 1% on average, and moved the edge and peaks by at most 0.1 eV, though a faint peak can come or go. No larger cell was tried, and no second code has repeated a spectrum.", "lab_check": "Six measured peaks of crystalline β-Ga₂O₃, In₂O₃ and Mg(OH)₂ were compared with our nearest ones. On the scale that we had fixed beforehand, from the highest peaks of ZnO and MgO, r²SCAN's with a whole hole were 1.0 eV off on average, or 30% of the peaks' spacing, which misses our bar of 15%. That matched different peaks of MgO, so after seeing the spectra we set the scale here on ZnO alone. On it the miss is 0.5 eV (15%) with a whole hole in either functional, which is no fresh test. Half a hole does as well on the oxides, but gives no separate first peak in the hydroxide. The heights weren't checked, and we found no measured spectrum of a film like these or of a defect.", "series": "O K edges: added H atoms in amorphous Ga–Zn oxide (Ga:Zn = 5:1)", "cell": {"name": "cell 6, site 113", "atoms_with_no_defect": "Ga60 Zn12 O102", "side_Å": 12.78, "film's_density_g/cm³": 5.2}, "charge": "+1", "hydrogen_is": "a hydroxyl", "atoms_within_4_Å_of_the_defect_or_described_below,_by_their_numbers_in_this_cell,_xyz_in_Å": "H 174: 0.00 0.00 0.00; O 168: 0.19 0.62 -0.77; O 143: -0.43 -1.18 0.93; Ga 17: -1.42 1.60 -0.99; Zn 69: 1.71 1.82 -0.21; Zn 60: 0.18 -0.84 -2.40; Ga 24: 0.44 -2.52 -0.19; O 100: -1.99 1.61 0.76; Ga 38: -2.28 -0.02 1.55; Ga 0: 0.11 -1.00 2.68; O 131: -1.03 -2.20 -1.59; O 138: 1.69 -1.88 -1.51; O 79: 1.42 1.97 1.82; O 148: -2.55 0.59 -1.98; O 128: -1.20 0.22 3.10; O 156: 3.32 -0.27 0.27; O 89: -3.24 -1.11 0.39; O 132: 2.64 1.06 -2.02; O 113: 1.89 -0.66 2.88; O 86: 1.74 -2.92 1.21; Ga 59: 2.91 -1.59 1.57; Ga 30: -2.69 -2.39 -0.79; O 119: 0.24 0.58 -3.64; O 111: -0.95 3.18 -1.69", "O": "atom 168", "is": "a hydroxyl's O", "neighbours_(and_how_many_O_each_metal_has)": "Ga at 1.89 Å (4 O), Zn at 2.02 Å (4 O), Zn at 2.20 Å (5 O); H at 1.007 Å", "from_the_defect_Å": 1.01, "in_the_perfect_film": "Ga at 1.81 Å (4 O), Zn at 1.88 Å (3 O), Zn at 1.96 Å (4 O)", "moved_from_there_Å": 0.15, "initial-state_shift_in_r²SCAN_eV": 0.73, "of_which_the_change_from_the_perfect_film_eV": 1.63, "absorption_in_the_perfect_film": {"cross-section_in_Mb_at_every_0.5_eV_from_528_eV": {"r²SCAN, whole hole": "0.00 0.00 0.00 0.00 0.00 0.00 0.02 0.06 0.15 0.31 0.52 0.73 0.89 0.91 0.79 0.81 1.08 1.08 0.87 0.80 0.70 0.65 0.64 0.60 0.61 0.68 0.68 0.57 0.48 0.44 0.41 0.40 0.39 0.35 0.33 0.34 0.37 0.38 0.37 0.35 0.33", "r²SCAN, half a hole": "0.00 0.00 0.00 0.00 0.00 0.02 0.04 0.09 0.16 0.27 0.41 0.56 0.75 0.78 0.66 0.80 1.12 1.15 1.09 1.04 0.89 0.81 0.77 0.76 0.82 0.89 0.87 0.78 0.68 0.59 0.55 0.52 0.44 0.40 0.42 0.45 0.45 0.44 0.43 0.41 0.39", "LAK, whole hole": "0.00 0.00 0.00 0.00 0.00 0.01 0.03 0.07 0.17 0.34 0.54 0.73 0.85 0.85 0.75 0.84 1.09 1.01 0.83 0.77 0.67 0.61 0.61 0.59 0.61 0.68 0.66 0.55 0.47 0.43 0.40 0.40 0.38 0.33 0.32 0.35 0.37 0.37 0.35 0.33 0.31"}, "peaks_in_eV_(and_Mb)": {"r²SCAN, whole hole": "534.3 (0.93), 536.2 (1.13), 540.7 (0.69), 546.4 (0.38)", "r²SCAN, half a hole": "534.3 (0.80), 536.2 (1.18), 540.6 (0.89), 545.8 (0.46)", "LAK, whole hole": "534.2 (0.86), 536.1 (1.11), 540.7 (0.69), 546.2 (0.37)"}, "edge_eV": {"r²SCAN, whole hole": 532.33, "r²SCAN, half a hole": 532.44, "LAK, whole hole": 532.26}, "mean_energy_eV": {"r²SCAN, whole hole": 538.84, "r²SCAN, half a hole": 539.3, "LAK, whole hole": 538.8}}, "absorption_with_the_defect": {"cross-section_in_Mb_at_every_0.5_eV_from_528_eV": {"r²SCAN, whole hole": "0.00 0.00 0.00 0.00 0.00 0.00 0.00 0.00 0.00 0.00 0.02 0.06 0.16 0.32 0.53 0.73 0.90 0.96 0.86 1.00 1.27 1.30 1.35 1.34 1.34 1.47 1.20 0.78 0.59 0.51 0.42 0.37 0.35 0.36 0.34 0.32 0.31 0.29 0.29 0.30 0.32", "r²SCAN, half a hole": "0.00 0.00 0.00 0.00 0.00 0.00 0.00 0.00 0.00 0.01 0.04 0.08 0.15 0.25 0.38 0.54 0.73 0.72 0.64 0.86 1.03 1.06 1.20 1.20 1.08 1.25 1.60 1.63 1.41 1.09 0.80 0.64 0.60 0.55 0.48 0.43 0.38 0.37 0.39 0.40 0.42", "LAK, whole hole": "0.00 0.00 0.00 0.00 0.00 0.00 0.00 0.00 0.00 0.00 0.02 0.06 0.15 0.30 0.51 0.71 0.87 0.95 0.89 1.01 1.26 1.30 1.33 1.29 1.26 1.40 1.20 0.78 0.57 0.49 0.42 0.37 0.35 0.35 0.34 0.33 0.31 0.29 0.28 0.30 0.31"}, "peaks_in_eV_(and_Mb)": {"r²SCAN, whole hole": "536.4 (0.96), 539.2 (1.36), 540.5 (1.47)", "r²SCAN, half a hole": "536.2 (0.76), 539.2 (1.23), 541.2 (1.66)", "LAK, whole hole": "536.5 (0.95), 539.1 (1.33), 540.5 (1.40)"}, "edge_eV": {"r²SCAN, whole hole": 534.31, "r²SCAN, half a hole": 534.51, "LAK, whole hole": 534.35}, "mean_energy_eV": {"r²SCAN, whole hole": 539.82, "r²SCAN, half a hole": 540.65, "LAK, whole hole": 539.83}}, "change_from_the_perfect_film_eV": {"edge": {"r²SCAN, whole hole": 1.98, "r²SCAN, half a hole": 2.07, "LAK, whole hole": 2.1}, "mean energy": {"r²SCAN, whole hole": 0.98, "r²SCAN, half a hole": 1.34, "LAK, whole hole": 1.03}}, "run_times": ["r²SCAN ground state, with core levels and field gradients, in VASP, 2 runs (174 to 175 atoms): 408 to 614 s each on 16 vCPUs (AMD EPYC).", "r²SCAN single point with a core hole, and its absorption at that density, in VASP, 2 runs (174 to 175 atoms): 1,514 to 1,890 s each on 16 vCPUs (AMD EPYC, Intel Xeon).", "r²SCAN single point with half a core hole, and its absorption at that density, in VASP, 2 runs (174 to 175 atoms): 1,431 to 2,316 s each on 16 vCPUs (AMD EPYC, Intel Xeon).", "LAK single point with a core hole, and its absorption at that density, in VASP, 2 runs (174 to 175 atoms): 1,554 to 1,678 s each on 16 vCPUs (AMD EPYC).", "LAK ground state, with core levels and field gradients, in VASP, 2 runs (174 to 175 atoms): 521 to 816 s each on 16 vCPUs (AMD EPYC, Intel Xeon)."]}